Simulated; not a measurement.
{"formula": "SrZnUO5", "space_group": "C2/c", "property": "refractive index and optical absorption", "method": {"name": "r²SCAN with spin–orbit coupling, by independent particles, with the shift that would give HSE06's gap without the coupling, and without excitons, local fields or phonons", "program": "dft", "known_error": "In our tests it missed 15 measured gaps of compounds of Tl, Pb or Bi by 0.4 eV on average, mostly too low, and eight refractive indices were 4% too high."}, "notes": ["Each transition is smeared by 0.1 eV, which limits how well an onset is placed.", "The remaining notes are on the crystal's structure and ground state.", "Where empty 5f levels set the gap, that in r²SCAN can be far narrower than a hybrid functional's, and we haven't tested it against measurement.", "With spin–orbit coupling a gap in r²SCAN is usually too narrow, so it needn't be nearer the real one than the gap without."], "caution": "Some of these results are doubtful; see the notes after them.", "structure": {"cell": {"a": 7.101, "b": 9.623, "c": 7.966, "beta": 114.67}, "sites": [["Sr", "4e", 0, 0.3319, 0.25], ["Zn", "4e", 0, 0.6888, 0.25], ["U", "4a", 0, 0, 0], ["O", "4e", 0, 0.0767, 0.25], ["O", "8f", 0.1, 0.2001, 0.6006], ["O", "8f", 0.1978, 0.4487, 0.9111]], "relaxed_in": "r²SCAN", "starting_structure": "a calculated one from the Alexandria database"}, "values": {"refractive_index_at_long_wavelengths": 1.94, "electronic_permittivity": 3.77, "refractive_index_at_589_nm": 1.99, "refractive_index_at_589_nm_by_polarisation": {"at 12° from c": 1.95, "along b": 1.99, "at 36° from a": 2.02}, "birefringence_at_long_wavelengths": 0.065, "birefringence_at_589_nm": 0.064, "abbe_number": 27, "onset_of_direct_absorption_at_1_per_μm_eV": 3.75, "onset_above_band_gap_eV": 0.31, "onset_of_direct_absorption_at_10_per_μm_eV": 4.71, "direct_absorption_at_589_nm_per_μm": 0, "efficiency_of_an_ideal_solar_cell_0.5_μm_thick_by_direct_absorption_percent": 0.5}, "ground_state": {"method": "r²SCAN", "program": "dft", "energy_above_hull_meV_per_atom": 65, "magnetic_order": "none"}, "notes_on_the_results": {"notes": ["Every transition is moved up by 1.69 eV, which without the coupling would make the least direct gap 3.71 eV, as in HSE06. The coupling narrows r²SCAN's least direct gap by 0.26 eV, to 1.75 eV, which the shift makes 3.44 eV. It narrows r²SCAN's band gap by 0.26 eV, and the same change turns the 3.70 eV in HSE06 into 3.44 eV.", "Direct absorption that is under 1 per μm, but can still matter in a thick piece, begins at the least direct gap of 3.44 eV.", "The polarisations' onsets lie close together: their spread, from where one reaches 1 per μm to where all do, is 0.03 eV.", "Up to 10 eV, the mean ε₂, smoothed by 0.1 eV, has a peak of 4.2 at 7.9 eV.", "Without the coupling, by the same functional and shift, absorption would reach 1 per μm at 4.22 eV, which is 0.52 eV above its band gap of 3.70 eV; the spread between polarisations would be 0.46 eV; the index at 589 nm would be 2.00; the Abbe number would be 27.5; a film's efficiency would be 0.0%.", "With an empty 5f shell, the real absorption can begin far under HSE06's gap. UO₃'s begins about 1 eV under it (Wei et al., Chem. Sci. 16, 6744, 2025), and uranyl salts absorb from 2.5 eV (Skrodzki et al., Sci. Rep. 8, 11629, 2018), though our HSE06 gives UO₂F₂ a gap of 5.0 eV. r²SCAN misplaces the f levels of uranium, so the transitions from or to them are unreliable."]}, "run_times": {"this_property": ["r²SCAN single point (16 atoms, 45 k-points): 15 s on 4 vCPUs (Intel Xeon).", "HSE06 single point with band energies (16 atoms, 45 k-points, bands at 7 k-points): 3.9 min on 16 vCPUs (Intel Xeon).", "r²SCAN+SOC single point with band energies (16 atoms, 45 k-points, with a search for the band edges over many further k-points): 22 s on 16 vCPUs (Intel Xeon).", "r²SCAN+SOC single point with independent-particle optics (16 atoms, 48 k-points, 1,296-point k-mesh for the optics, 172 empty bands): 37 min on 32 vCPUs (Intel Xeon).", "r²SCAN single point with independent-particle optics (16 atoms, 48 k-points, 1,296-point k-mesh for the optics, 152 bands): 87 s on 16 vCPUs (Intel Xeon).", "r²SCAN single point with independent-particle optics (16 atoms, 84 k-points, 152 bands, k·p interpolation between the k-points): 2.3 min on 4 vCPUs (Intel Xeon).", "Together these used 21 vCPU-hours."]}}